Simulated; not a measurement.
{"formula": "Mg2SiO4", "space_group": "Imma", "property": "large polarons", "method": {"name": "r²SCAN, by Fröhlich's model and Feynman's solution of it, from the band masses, the Born charges and the vibrations at Γ", "program": "dft", "known_error": "In our tests on six simple semiconductors and halides, the electrons' coupling lay within 20% of the value that follows from measurements in five (listed by Devreese, arXiv:cond-mat/0004497) and was half of it in CuCl (whose measured phonon we took from memory), and holes, edges of d or f bands and compounds of Pb, Bi or Po weren't tested."}, "notes": ["Masses are in electron masses, at the polar phonons' energy from each band edge, and α is the Fröhlich coupling. The model leaves out short-range forces, which can trap a carrier whatever its α.", "Here k is in the reciprocal vectors of the cell that is given.", "The remaining notes are on the crystal's structure and ground state.", "The measured crystal that matches it was made under high pressure, and may be only metastable at normal pressure.", "A real form can lie above another if it is made at high pressure or temperature. DFT can also misrank two forms, as r²SCAN puts rutile above anatase, and hcp Co above bcc.", "The gap in r²SCAN is typically 20 to 30% too narrow, by our tests."], "values": {"electron_frohlich_coupling": 1.72, "electron_polaron_binding_meV": 161, "electron_polaron_mass_m_e": 0.58, "hole_frohlich_coupling": 7.69, "hole_polaron_binding_meV": null, "hole_polaron_mass_m_e": null, "mean_longitudinal_polar_phonon_meV": 91}, "structure": {"cell": {"a": 5.701, "b": 11.438, "c": 8.249}, "sites": [["Mg", "4a", 0, 0, 0], ["Mg", "4e", 0, 0.25, 0.029], ["Mg", "8g", 0.25, 0.6276, 0.25], ["Si", "8h", 0, 0.1198, 0.3831], ["O", "4e", 0, 0.25, 0.2829], ["O", "4e", 0, 0.25, 0.7826], ["O", "8h", 0, 0.0098, 0.2553], ["O", "16j", 0.239, 0.1227, 0.4926]], "relaxed_in": "r²SCAN", "starting_structure": "a measured one from the Crystallography Open Database"}, "ground_state": {"method": "r²SCAN", "program": "dft", "energy_above_hull_meV_per_atom": 38, "magnetic_order": "none"}, "notes_on_the_results": {"notes": ["ε∞ is 2.87 and ε₀ is 7.63, and 1/ε∞ − 1/ε₀, as a mean over directions, is 0.217. The longitudinal polar modes that screen most lie between 62 and 128 meV.", "Electrons, at Γ: the conductivity mass is 0.42, and α uses ⟨√m⟩² = 0.41. Summed over the polar modes, α is 1.72, and with a mean phonon of 91 meV the length √(ħ/2mω) is 10.1 Å. The polaron is bound by 161 meV, and its mass is 0.58.", "Holes, at the zone-boundary point k = (0, 1, 0): the conductivity mass is 2.8, and α uses ⟨√m⟩² = 8.2. Summed over the polar modes, α is 7.69, and with a mean phonon of 91 meV the length √(ħ/2mω) is 2.3 Å. The polaron is bound by 839 meV, and its mass is 480. With the band's anisotropy, the coupling adds to the polaron's mass, to first order, as α = 15.63 would in a round band. By direction and band, the masses run from about 0.83 to 140 or more, so one mass stands for them only roughly. The polaron's binding and mass count as no value, since so strongly coupled a carrier may well trap itself and hop, which a large polaron's model doesn't describe. Many carriers would lie further from the edge than the band was followed, so the conductivity mass and the polaron's mass are rough.", "Each band within 0.12 eV of an edge is calculated out to 0.4 Å⁻¹ from it, and interpolated smoothly between the calculated directions. The conductivity mass is from the carriers' mean squared speed in those bands, by Boltzmann's weights. Their kT is set to two fifths of the phonons' energy, so that a parabolic band's current would be carried at that energy.", "For the coupling and the range of masses, a band is taken as a parabola in each direction, which understates α and the polaron's mass where it flattens further out. Where it doesn't reach the phonons' energy, the parabola is fitted where it comes nearest to that, and is rough. In the coupling, a split-off band counts by its Boltzmann factor at 300 K, or is left out if it's over 0.04 eV away and flat in some direction. A polaron's mass is the conductivity mass times the factor that Feynman's whole solution gives for the ellipsoid that best fits its band.", "The remaining notes are on the crystal's structure and ground state.", "The crystal lies 38 meV per atom above another structure of this formula, a measured one (COD 9014297) in space group Pnma."]}, "run_times": {"this_property": ["r²SCAN DFPT Γ-point phonons, permittivity and Born charges with their ground state (28 atoms, 32 k-points, 64-point k-mesh for the field's response in a reduced basis): 8.0 min on 16 vCPUs (Intel Xeon).", "r²SCAN single point with band energies, 2 runs (28 atoms, 32 k-points, bands at 56 k-points): 5 to 14 s each on 16 vCPUs (AMD EPYC).", "r²SCAN single point with band energies (28 atoms, 32 k-points, bands at 169 k-points): 61 s on 4 vCPUs (Intel Xeon).", "Together these used 2.3 vCPU-hours."]}}